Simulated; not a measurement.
{"formula": "WNi3Pd2", "space_group": "Cmmm", "property": "optical response and colour of a metal", "method": {"name": "r²SCAN", "program": "dft", "known_error": "In our tests on 21 metals, its reflectance near 633 nm missed the measured one by 4 percentage points in the median, but by 19 to 28 in copper, TiN and AuAl₂, and in an earlier test by 38 in VN."}, "notes": ["The spectrum is that of independent particles, without local fields or spin–orbit coupling. The free electrons' damping isn't calculated, but taken as 0.1 eV. The transitions between bands are smeared by 0.1 eV, and their lifetimes, which would smooth peaks and dips, are left out.", "A reflectance is a flat surface's at normal incidence, and the colour is that of its mirror reflection in daylight. They and ε are means over polarisations. The film is free-standing and has that mean ε, and the sunlight is AM1.5G. The sphere is far smaller than the wavelength, and a value for a range is a mean over photon energy.", "The lowest plasmon is taken as the first energy at which ε₁ rises through zero with an ε₂ under 2, or under 5 if that zero is sharp."], "values": {"unscreened_plasma_energy_of_free_electrons_eV": 3.13, "least_unscreened_plasma_energy_over_polarisations_eV": 2.82, "polarisation_of_plasmon_and_onset": "along c", "lowest_plasmon_eV": null, "interband_onset_eV": null, "reflectance_percent": {"450 nm": 67, "550 nm": 68, "633 nm": 66, "650 nm": 65}, "permittivity_at_633_nm": {"ε1": -1.4, "ε2": 42}, "interband_ε2": {"0.5 eV": 69, "0.75 eV": 61, "1 eV": 59, "1.25 eV": 63, "1.5 eV": 48, "2 eV": 42, "3 eV": 21, "5 eV": 7.0}, "plasmonic_quality_−ε1/ε2_at_633_nm": 0.03, "colour_CIELAB": {"L*": 86, "a*": -1, "b*": 0, "C*": 1}, "sunlight_absorbed_by_an_opaque_piece_percent": 33, "daylight_through_a_10_nm_film_percent": 10, "width_of_hyperbolic_range_eV": 0.0, "absorption_of_a_small_sphere_in_water_um2_per_um3": {"400 to 700 nm": 8.3, "700 to 1350 nm": 2.6}, "mean_interband_ε2_from_800_to_2500_nm": 59}, "structure": {"cell": {"a": 3.791, "b": 11.234, "c": 3.6}, "sites": [["W", "2a", 0, 0, 0], ["Ni", "2c", 0.5, 0, 0.5], ["Ni", "4j", 0, 0.1586, 0.5], ["Pd", "4i", 0, 0.3382, 0]], "relaxed_in": "r²SCAN", "starting_structure": "a calculated one from the Alexandria database"}, "ground_state": {"method": "r²SCAN", "program": "dft", "energy_above_hull_meV_per_atom": 87, "magnetic_order": "none"}, "notes_on_the_results": {"notes": ["The free electrons' plasma energy is 3.13 eV (3.2 along a, 2.8 along b and 3.3 along c). The plasmon is given for light polarised along c, where the crystal conducts best. That polarisation's ε₁ first rises through zero at 0.59 eV, but with an ε₂ of 69 that is too damped to count as a plasmon. That polarisation has no plasmon up to 24 eV.", "For light polarised along c, the ε₂ of the transitions between bands is already over 1 at 0.3 eV, the lowest energy that is looked at, so no onset is given.", "At 633 nm, by axis, ε is −3.8 + 38i along a, 3.5 + 44i along b and −3.9 + 45i along c. Depending on the polarisation, it reflects 65% along a, 64% along b and 67% along c, a contrast of 3 points.", "The absorption of a small sphere of it in water has no strong, clear peak between 0.5 and 5 eV, but rises to 72 μm² per μm³ by 5 eV. The sphere's plasmon needs ε₁ near −3.5 and a small ε₂.", "From 1.25 eV to 1.73 eV, ε₁ is negative for one polarisation and positive for another, and that is the widest of several such stretches. But to count as hyperbolic it has to be larger in size than ε₂ in both, and no such range is 0.05 eV wide. Within that stretch it comes nearest at 1.40 eV, where ε is −8.0 + 53i along a, 14 + 53i along b and 3.1 + 54i along c."]}, "run_times": {"this_property": ["r²SCAN single point with independent-particle optics (6 atoms, 756 k-points, 378-point k-mesh for the optics, 108 bands, k·p interpolation between the k-points): 1.8 min on 4 vCPUs (AMD EPYC)."]}}